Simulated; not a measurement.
{"material": "amorphous Zr₅₃Y₃₃Hf₁₄ oxynitride with 24% N", "family": "amorphous high-κ oxides", "design": {"base": "Zr", "second": "Y", "second_percent": 33, "third": "Hf", "third_percent": 14, "fourth": null, "fourth_percent": 0, "nitrogen": 24}, "nominal_atomic_percent": {"Hf": 5.31, "N": 14.9, "O": 47.19, "Y": 12.51, "Zr": 20.09}, "method": "One cell of this glass, which learned potentials quenched from the melt and DFT then relaxed. One cell's values scatter about the glass's. Springs kept the hot anions from pairing. So fast a quench leaves more disorder than a real glass has, and the composition may really crystallise or unmix. VASP then calculated the cells in r²SCAN+rVV10 at one k-point, without spin. A cell counts as relaxed if no force is over 0.15 eV/Å. A learned potential proposes how the ions follow a strain or a field, and directions in which it slides are pinned. That can leave one cell's modulus a fifth too high. The moduli are Voigt's averages, an upper bound. Neighbours are counted within 1.32 times the cation's usual distance to its three nearest anions, and their means are over the cations. The mean bond length averages each kind of bond's median. The formation energy is from the elements' crystals and molecules, whose runs had their own cutoff and k-meshes, with no correction. The electrons' responses are plain r²SCAN's. The spectrum is of independent electrons on a finer mesh, with the empty bands raised by HSE06's shift. Tauc's line is fitted where α is 30,000 to 200,000 per cm, and no gap is given where it ends well below the cells' lowest transitions. The index is at 633 nm, from ε∞ in a finite field, with that spectrum's dispersion.", "check_against_measurements": {"summary": "Against measurements on dense films and bulk glasses of oxides and oxynitrides, this method's mean error, and its root-mean-square error in a change, were: density 1% low and 5% (45 cases); Young's modulus 18% low and 21% (29 cases); index 1% high and 3% (34 cases); dielectric constant κ 3% low and 37% (76 cases); Tauc gap 13% low and 23% (31 cases, and 1 with no value). Over amorphous materials of all sorts, they were 1% high and 2% for 50 bond lengths, and 1% high and 13% for 53 coordination numbers. No formation energy or thermal conductivity was compared.", "properties": {"density": {"bar": "met", "least_change_taken_as_resolved": "12%"}, "Young's modulus": {"bar": "missed, with an error in a change of 21% (23% among films), against a bar of 11% and 64% for predicting no change", "least_change_taken_as_resolved": "26%"}, "refractive index": {"bar": "missed, with an error in a change of 4.1% among films, against a bar of 3.5% and 19% for predicting no change", "least_change_taken_as_resolved": "7%"}, "dielectric constant κ": {"bar": "missed, with an error in a change of 37% (45% among films), against a bar of 15% and 90% for predicting no change", "least_change_taken_as_resolved": "57%"}, "Tauc gap": {"bar": "missed, with an error in a change of 23%, against a bar of 9% and 39% for predicting no change", "least_change_taken_as_resolved": "26%"}, "mean bond length": {"bar": "missed, with an error in a change of 2.7% among films, against a bar of 2% and 22% for predicting no change", "least_change_taken_as_resolved": "4%"}, "mean coordination number": {"bar": "missed, with an error in a change of 13% (15% among films), against a bar of 10% and 69% for predicting no change", "least_change_taken_as_resolved": "17%"}}}, "known_limit": "In the comparison with measurements, five of nine films with much La or Zr had a calculated κ of 1.6 to 1.8 times the measured one, though two of LaLuO₃ had a third too little. So a rise in κ that comes from adding either may not be real.", "atoms_in_the_cell": {"Hf": 5, "N": 15, "O": 47, "Y": 13, "Zr": 20}, "density_g_per_cm3": 5.979, "mean_coordination": 6.132, "mean_bond_length_angstrom": 2.185, "formation_energy_ev_per_atom": -3.202, "static_dielectric_constant": 23.897, "refractive_index": 2.304, "tauc_gap_ev": 3.42, "electronic_dielectric_constant": 5.03, "hse06_gap_between_levels_at_gamma_ev": 3.628, "failures": ["It gave no elastic constants. They came out unstable, which this method's noise can cause."], "structure_from_the_learned_potential": {"cubic_cell_side_angstrom": 11.062, "positions_angstrom": {"Hf": [[10.191, 8.702, 1.256], [7.934, 7.838, 9.668], [8.916, 2.81, 5.25], [1.431, 4.72, 10.621], [5.716, 9.376, 1.539]], "N": [[4.957, 5.778, 0.331], [4.378, 0.685, 9.451], [6.473, 9.635, 5.468], [10.547, 10.999, 0.533], [2.265, 6.514, 9.886], [6.987, 3.318, 9.609], [6.468, 8.311, 11.032], [9.759, 8.645, 10.192], [1.629, 0.946, 10.107], [5.093, 0.145, 0.861], [1.867, 7.09, 6.664], [3.339, 3.701, 10.522], [7.983, 1.814, 3.691], [5.331, 1.291, 6.332], [3.723, 8.663, 0.751]], "O": [[1.265, 9.441, 5.281], [7.972, 1.364, 6.368], [7.201, 6.789, 5.312], [6.108, 4.78, 2.622], [8.848, 4.614, 4.43], [10.195, 0.772, 8.42], [10.979, 3.317, 0.308], [0.154, 9.243, 7.759], [2.585, 2.764, 2.008], [9.198, 9.472, 5.71], [3.685, 9.911, 6.317], [4.94, 6.02, 8.601], [8.546, 4.404, 1.523], [7.16, 9.087, 8.241], [7.999, 5.979, 10.584], [9.955, 9.712, 3.122], [4.722, 10.668, 3.485], [2.626, 4.064, 5.818], [9.685, 7.126, 4.667], [2.404, 0.218, 1.609], [7.008, 0.707, 8.744], [5.316, 2.775, 1.021], [10.227, 6.757, 7.224], [5.369, 2.27, 3.625], [3.723, 4.89, 3.635], [7.338, 10.157, 2.767], [2.658, 1.358, 4.308], [5.926, 7.891, 3.014], [4.419, 6.63, 5.694], [4.506, 3.369, 7.92], [0.069, 1.452, 2.831], [10.852, 2.354, 5.392], [6.917, 3.981, 6.145], [2.755, 7.573, 3.461], [2.186, 5.368, 1.387], [10.523, 5.295, 9.85], [0.057, 6.885, 1.232], [7.7, 6.479, 7.999], [8.68, 7.555, 2.23], [2.193, 1.571, 7.264], [0.782, 5.24, 3.938], [1.912, 9.405, 9.536], [1.051, 9.083, 1.806], [1.495, 3.866, 8.635], [9.384, 3.852, 7.11], [4.286, 8.587, 8.448], [7.791, 1.696, 0.829]], "Y": [[5.321, 10.513, 7.757], [1.061, 10.555, 3.443], [2.946, 5.36, 7.784], [6.014, 7.466, 7.116], [5.739, 5.172, 4.685], [1.278, 3.068, 3.855], [6.89, 6.432, 1.393], [4.444, 8.801, 4.541], [0.193, 7.259, 9.093], [8.606, 10.626, 7.452], [0.102, 2.555, 7.547], [9.959, 5.79, 2.909], [9.073, 0.48, 2.245]], "Zr": [[10.824, 8.271, 5.911], [2.343, 8.972, 7.398], [6.568, 2.546, 7.535], [2.444, 6.037, 4.767], [7.993, 8.632, 4.16], [3.006, 2.188, 9.143], [4.258, 7.418, 10.208], [6.393, 0.51, 4.64], [8.744, 5.73, 6.384], [3.211, 10.581, 10.84], [0.097, 10.544, 9.671], [8.958, 4.254, 10.595], [2.148, 7.454, 1.528], [4.074, 1.257, 2.372], [0.825, 1.553, 0.854], [6.212, 1.336, 10.56], [3.992, 4.404, 1.636], [5.242, 4.438, 9.847], [3.516, 2.139, 5.943], [7.048, 2.985, 2.284]]}}, "structure_relaxed_by_dft": {"cubic_cell_side_angstrom": 11.032, "positions_angstrom": {"Hf": [[10.174, 8.666, 1.238], [7.945, 7.806, 9.664], [8.867, 2.766, 5.288], [1.451, 4.674, 10.5], [5.719, 9.367, 1.571]], "N": [[4.974, 5.773, 0.291], [4.352, 0.644, 9.471], [6.39, 9.522, 5.521], [10.428, 0.012, 0.512], [2.283, 6.46, 9.706], [7.011, 3.283, 9.634], [6.579, 8.366, 0.039], [9.769, 8.626, 10.162], [1.612, 0.952, 10.064], [5.048, 0.141, 0.894], [1.792, 7.16, 6.606], [3.387, 3.671, 10.462], [7.894, 1.788, 3.726], [5.359, 1.214, 6.391], [3.76, 8.601, 0.745]], "O": [[1.172, 9.591, 5.388], [7.957, 1.266, 6.361], [7.107, 6.652, 5.278], [6.113, 4.773, 2.678], [8.889, 4.536, 4.416], [10.142, 0.765, 8.426], [10.935, 3.322, 0.232], [11.007, 9.261, 7.72], [2.609, 2.856, 2.097], [9.077, 9.441, 5.63], [3.665, 9.959, 6.273], [4.952, 6.02, 8.551], [8.538, 4.375, 1.514], [7.161, 9.027, 8.238], [7.982, 5.961, 10.573], [10.126, 9.641, 3.093], [4.751, 10.656, 3.501], [2.879, 4.082, 5.604], [9.586, 7.086, 4.653], [2.411, 0.306, 1.599], [6.999, 0.667, 8.779], [5.322, 2.728, 1.16], [10.182, 6.735, 7.148], [5.17, 2.381, 3.871], [3.729, 5.374, 3.4], [7.367, 10.091, 2.861], [2.621, 1.252, 4.261], [5.902, 7.875, 3.037], [4.339, 6.6, 5.735], [4.587, 3.353, 7.9], [0.085, 1.409, 2.837], [10.811, 2.322, 5.424], [6.96, 3.884, 6.117], [2.464, 7.846, 3.565], [2.177, 5.406, 1.236], [10.523, 5.319, 9.791], [0.081, 6.887, 1.364], [7.678, 6.416, 7.973], [8.646, 7.518, 2.243], [2.233, 1.622, 7.174], [0.79, 5.189, 3.931], [1.88, 9.374, 9.433], [1.114, 9.146, 1.436], [1.556, 3.876, 8.524], [9.344, 3.79, 7.151], [4.245, 8.549, 8.377], [7.776, 1.641, 0.898]], "Y": [[5.31, 10.438, 7.797], [1.17, 10.453, 3.388], [3.007, 5.378, 7.669], [6.005, 7.433, 7.085], [5.556, 5.013, 4.723], [1.245, 2.999, 3.893], [6.864, 6.414, 1.415], [4.423, 8.788, 4.558], [0.225, 7.24, 8.972], [8.614, 10.528, 7.457], [0.116, 2.501, 7.567], [9.927, 5.751, 2.908], [9.074, 0.437, 2.334]], "Zr": [[10.728, 8.29, 5.851], [2.247, 9.081, 7.29], [6.617, 2.486, 7.566], [2.379, 6.111, 4.737], [7.882, 8.472, 4.171], [3.026, 2.142, 9.066], [4.146, 7.37, 10.113], [6.394, 0.447, 4.703], [8.696, 5.667, 6.359], [3.171, 10.536, 10.851], [0.06, 10.492, 9.642], [8.954, 4.237, 10.53], [2.15, 7.454, 1.595], [4.063, 1.311, 2.429], [0.753, 1.544, 0.827], [6.229, 1.284, 10.604], [3.989, 4.436, 1.599], [5.266, 4.427, 9.784], [3.62, 2.073, 5.817], [7.089, 3.013, 2.308]]}}, "run_times": ["melt and quench on the learned potential PET-MAD-S 1.6 (with VASP's single points, to correct its pressure), 6 runs (98 to 103 atoms): 4,940 to 7,031 s each on 4 vCPUs (Intel Xeon).", "r²SCAN+rVV10 relaxation in VASP, 6 runs (98 to 103 atoms): 273 to 927 s each on 16 vCPUs (AMD EPYC, Intel Xeon).", "r²SCAN response to a field in VASP, 4 runs (98 to 103 atoms): 1,644 to 2,558 s each on 16 vCPUs (AMD EPYC, Intel Xeon).", "r²SCAN+rVV10 force constants in VASP, 4 runs (98 to 103 atoms): 265 to 710 s each on 16 vCPUs (AMD EPYC, Intel Xeon).", "r²SCAN+rVV10 elastic constants in VASP, with no result: 838 s on 16 vCPUs (Intel Xeon).", "HSE06 levels in VASP, 4 runs (98 to 103 atoms): 182 to 406 s each on 16 vCPUs (AMD EPYC, Intel Xeon).", "r²SCAN optical spectrum in VASP, 4 runs (98 to 103 atoms): 357 to 564 s each on 16 vCPUs (AMD EPYC).", "r²SCAN+rVV10 elastic constants in VASP, 5 runs (98 to 103 atoms): 934 to 1,344 s each on 16 vCPUs (AMD EPYC, Intel Xeon)."]}